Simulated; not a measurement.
{"formula": "PtInAl", "space_group": "Pnma", "property": "plasma frequency and Fermi velocity", "method": {"name": "r²SCAN", "program": "The DFT code and BoltzTraP2 26.3.1", "known_error": "In our tests on 28 metals, its plasma frequencies missed the measured ones by 13% in the median and were mostly too high, most of all in the magnets Fe and FeSn, at 1.7 and 2.6 times the measured."}, "notes": ["BoltzTraP2 interpolated the bands from 2890 irreducible k-points. The sums over the Fermi surface are at 300 K, without spin–orbit coupling. The plasma frequency is Drude's, unscreened. All electrons are taken to have one mean free path λ, which isn't calculated. Correlations that make electrons heavier are left out."], "values": {"plasma_frequency_eV": 5.36, "rms_fermi_velocity_1e5_m_per_s": 7.65, "resistivity_times_mean_free_path_1e-16_ohm_m2": 14.4, "lowest_plasma_frequency_eV": 4.71, "highest_plasma_frequency_eV": 6.05, "resistivity_times_mean_free_path_along_best_axis_1e-16_ohm_m2": 12.0, "resistivity_times_mean_free_path_along_worst_axis_1e-16_ohm_m2": 18.4}, "structure": {"cell": {"a": 6.568, "b": 3.952, "c": 8.187}, "sites": [["Pt", "4c", 0.2283, 0.25, 0.1385], ["In", "4c", 0.4551, 0.25, 0.8381], ["Al", "4c", 0.3587, 0.25, 0.4474]], "relaxed_in": "r²SCAN", "starting_structure": "a calculated one from the Alexandria database"}, "ground_state": {"method": "r²SCAN", "program": "dft", "energy_above_hull_meV_per_atom": 97, "magnetic_order": "none"}, "notes_on_the_results": {"notes": ["The plasma frequency is 6.05 eV along b, 5.23 along a and 4.71 along c, with a root mean square of 5.36. On their own k-mesh, these sums have 0.33 states per eV and atom at the Fermi level.", "The resistivity times λ is 12.0 × 10⁻¹⁶ Ω m² along b, 14.2 along a and 18.4 along c, with a harmonic mean of 14.4."]}, "run_times": {"this_property": ["r²SCAN single point with band energies, 11 runs (12 atoms, 200 k-points): from 10 s (bands at 69 k-points) to 23 s (bands at 180 k-points) on 16 vCPUs, summing to 2.7 min.", "BoltzTraP2, band interpolation and Boltzmann transport, 5 runs (12 atoms, 8 bands): from 11 s (69 irreducible k-points) to 91 s (2,890 irreducible k-points) on 4 vCPUs (AMD EPYC), summing to 2.6 min.", "Together these used 54 vCPU-minutes."]}}